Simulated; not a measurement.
{"material": "RuAl(110) on B-ended ScB₂(0001) (aluminium diboride structure)", "family": "metal films on borides", "design": {"metal": "RuAl(110)", "substrate": "ScB2(0001):B"}, "interface": "RuAl(110) on B-ended ScB₂(0001) (aluminium diboride structure)", "metal_structure": "caesium chloride", "model": "A clean film on a clean face, at 0 K. It is strained to a common cell with at least six of its atoms to a layer, and never to a smaller one or a multiple of that, even where the two lattices match, so it usually meets the face at many different sites. The work of adhesion is the work to part them, or twice the metal's surface energy if that is less. The contact angle follows from it by the Young–Dupré equation.", "method": "r²SCAN+rVV10 with PAW at 450 eV, in the DFT code. The learned potential PET-MAD searched for the face's reconstruction and the film's placing, and DFT relaxed the lowest that it found, with the ceramic's lower half held and the film's outer layers rigid. There is no dipole correction. Each material's crystal and surface energy, and an insulator's band edges, were calculated once beforehand, and aren't among this design's timed runs.", "check_against_measurements": {"summary": "The work of adhesion was compared with published wetting, mostly read at second hand (Samsonov 1973, Passerone 2006 and 2007, and others). Nearly all is of liquid drops, whose works were divided by 0.78, the median ratio of the liquids' measured tensions to the calculated surface energies. On 18 pairs, changes were 1.21 J/m² off, against 1.36 for predicting none. All 18 were calculated to wet fully, though 13 were measured at over 90°, perhaps on oxidised faces. Each value is then twice the metal's surface energy, whatever the substrate. With one disputed pair, Cu on TiB₂, the method is no better than predicting no change. The height is unchecked. Those pairs are all on TiB₂, ZrB₂ and HfB₂, so the other borides are unchecked, as are films of Sb, Bi and compounds.", "properties": {"work of adhesion": {"bar": "missed, with an error in a change of 1.21 J/m² where at most 0.45 was allowed, and 55% of signs right where 80% were needed", "least_change_taken_as_resolved": "1.3 J/m²"}}}, "known_limit": "The work to part is the strained film's, while the metal's surface energy is the unstrained one. The contact angle, the cap on the work of adhesion and any interface energy therefore mix the two, and may be biased where the strain changes the film's area by over 5%, as it does in this cell. The size of that bias wasn't calculated.", "warnings": ["This face's ending names its highest atoms, or an ionic crystal's highest cation, which needn't make up its whole outer plane.", "The film is perfectly ordered, and none of its elements is let gather at a face. Its contact angle is only formal."], "work_of_adhesion_J_per_m2": 5.14, "work_to_part_J_per_m2": 5.14, "work_to_part_before_sides_relax_J_per_m2": 5.76, "work_to_part_by_PET_MAD_J_per_m2": 4.77, "given_back_as_sides_relax_J_per_m2": {"film": 0.35, "ceramic": 0.26}, "contact_angle_degrees": 26, "metal_surface_energy_J_per_m2": 2.7, "ceramic_surface_energy_mean_of_both_faces_J_per_m2": 3.67, "first_layer_above_highest_ceramic_atom_angstrom": 1.7, "first_layer_to_nearest_ceramic_atom": {"Al–B": {"least_angstrom": 2.21, "mean_angstrom": 2.24, "film_atoms": 7, "film_atoms_near_the_least": 7, "near_means_within_angstrom": 0.35}, "Al–Sc": {"least_angstrom": 3.68, "mean_angstrom": 3.89, "film_atoms": 7, "film_atoms_near_the_least": 6, "near_means_within_angstrom": 0.35}, "Ru–B": {"least_angstrom": 2.04, "mean_angstrom": 2.14, "film_atoms": 7, "film_atoms_near_the_least": 7, "near_means_within_angstrom": 0.35}, "Ru–Sc": {"least_angstrom": 3.23, "mean_angstrom": 3.64, "film_atoms": 7, "film_atoms_near_the_least": 3, "near_means_within_angstrom": 0.35}}, "in_the_top_angstrom_of_a_cell_of_the_bare_face": "2 B", "area_angstrom2": 93.9, "film_principal_strains": [0.0682, 0.0018], "angle_as_laid_between_film_shortest_in_plane_bond_and_face_shortest_repeat_degrees": 17.5, "k_mesh": [5, 2, 1], "crystals": ["ScB₂ is indexed in P6/mmm, with a = 3.139 Å, c = 3.518 Å, as DFT relaxed it. It started from the Crystallography Open Database's entry 1510831, which PET-MAD relaxed first.", "RuAl is indexed in Pm-3m, with a = 2.977 Å, as DFT relaxed it. It started from the Crystallography Open Database's entry 1527371, which PET-MAD relaxed first."], "structure_relaxed_by_PET_MAD": {"cell_angstrom": [[4.709, 2.719, 0.0], [-10.988, 13.594, 0.0], [0.0, 0.0, 27.928]], "elements": ["B", "B", "B", "B", "B", "B", "B", "B", "B", "B", "B", "B", "B", "B", "B", "B", "B", "B", "B", "B", "B", "B", "Sc", "Sc", "Sc", "Sc", "Sc", "Sc", "Sc", "Sc", "Sc", "Sc", "Sc", "B", "B", "B", "B", "B", "B", "B", "B", "B", "B", "B", "B", "B", "B", "B", "B", "B", "B", "B", "B", "B", "B", "Sc", "Sc", "Sc", "Sc", "Sc", "Sc", "Sc", "Sc", "Sc", "Sc", "Sc", "B", "B", "B", "B", "B", "B", "B", "B", "B", "B", "B", "B", "B", "B", "B", "B", "B", "B", "B", "B", "B", "B", "Sc", "Sc", "Sc", "Sc", "Sc", "Sc", "Sc", "Sc", "Sc", "Sc", "Sc", "Al", "Al", "Al", "Al", "Al", "Al", "Al", "Ru", "Ru", "Ru", "Ru", "Ru", "Ru", "Ru", "Al", "Al", "Al", "Al", "Al", "Al", "Al", "Ru", "Ru", "Ru", "Ru", "Ru", "Ru", "Ru", "Al", "Al", "Al", "Al", "Al", "Al", "Al", "Ru", "Ru", "Ru", "Ru", "Ru", "Ru", "Ru", "Al", "Al", "Al", "Al", "Al", "Al", "Al", "Ru", "Ru", "Ru", "Ru", "Ru", "Ru", "Ru"], "positions_angstrom": [[-7.809, 11.775, 14.054], [-6.256, 9.072, 14.382], [-4.696, 11.794, 14.297], [-4.805, 6.386, 14.309], [-3.116, 9.086, 14.312], [1.485, 6.394, 14.241], [-1.614, 6.312, 14.353], [3.239, 3.621, 14.351], [0.053, 3.511, 14.455], [-6.247, 14.451, 14.274], [1.623, 0.853, 14.282], [-6.308, 12.656, 14.299], [-4.685, 9.986, 14.23], [-7.843, 10.043, 14.316], [-3.18, 7.279, 14.275], [-1.598, 9.996, 14.108], [-1.693, 4.515, 14.344], [-0.07, 7.281, 14.288], [0.063, 1.738, 14.234], [1.505, 4.616, 14.435], [-9.325, 12.634, 14.304], [3.171, 1.816, 14.361], [-7.833, 13.618, 12.509], [-6.251, 10.873, 12.514], [-4.719, 13.562, 12.532], [-4.7, 8.188, 12.54], [-3.144, 10.909, 12.538], [-3.167, 5.448, 12.58], [-1.589, 8.143, 12.519], [-1.573, 2.713, 12.564], [-0.026, 5.405, 12.596], [4.732, 2.696, 12.581], [1.584, 2.745, 12.606], [-7.844, 11.78, 10.747], [-6.276, 9.06, 10.755], [-4.703, 11.781, 10.744], [-4.712, 6.342, 10.768], [-3.138, 9.064, 10.759], [1.563, 6.338, 10.782], [-1.573, 6.333, 10.772], [3.144, 3.623, 10.785], [0.001, 3.617, 10.79], [-6.271, 14.504, 10.756], [1.571, 0.91, 10.772], [-6.276, 12.688, 10.752], [-4.704, 9.969, 10.746], [-7.845, 9.972, 10.751], [-3.145, 7.244, 10.762], [-1.571, 9.969, 10.753], [-1.576, 4.525, 10.784], [-0.004, 7.241, 10.777], [0.005, 1.809, 10.782], [1.567, 4.53, 10.79], [-9.413, 12.687, 10.764], [3.141, 1.818, 10.772], [-7.849, 13.594, 9.002], [-6.279, 10.875, 9.002], [-4.709, 13.594, 9.002], [-4.709, 8.156, 9.002], [-3.139, 10.875, 9.002], [-3.139, 5.438, 9.002], [-1.57, 8.156, 9.002], [-1.57, 2.719, 9.002], [0.0, 5.438, 9.002], [0.0, 0.0, 9.002], [1.57, 2.719, 9.002], [-7.848, 11.782, 7.219], [-6.278, 9.063, 7.219], [-4.709, 11.782, 7.219], [-4.709, 6.344, 7.219], [-3.139, 9.063, 7.219], [1.57, 6.344, 7.219], [-1.569, 6.344, 7.219], [3.14, 3.625, 7.219], [0.0, 3.625, 7.219], [-6.278, 14.501, 7.219], [1.57, 0.907, 7.219], [-6.279, 12.688, 7.218], [-4.71, 9.969, 7.218], [-7.849, 9.969, 7.218], [-3.14, 7.25, 7.218], [-1.57, 9.969, 7.218], [-1.57, 4.531, 7.218], [-0.001, 7.25, 7.218], [-0.001, 1.812, 7.218], [1.569, 4.531, 7.218], [-9.419, 12.688, 7.218], [3.139, 1.812, 7.218], [-7.849, 13.594, 5.5], [-6.279, 10.875, 5.5], [-4.709, 13.594, 5.5], [-4.709, 8.156, 5.5], [-3.139, 10.875, 5.5], [-3.139, 5.437, 5.5], [-1.57, 8.156, 5.5], [-1.57, 2.718, 5.5], [0.0, 5.437, 5.5], [-6.279, 16.313, 5.5], [1.57, 2.718, 5.5], [-6.57, 18.479, 16.371], [-3.574, 17.114, 16.326], [-4.542, 22.204, 16.378], [-10.397, 24.58, 16.228], [-7.475, 23.571, 16.334], [-13.534, 25.726, 16.394], [-11.647, 29.612, 16.226], [-4.188, 19.684, 16.125], [-6.06, 16.063, 15.824], [-6.9, 20.989, 16.16], [-8.036, 26.074, 16.144], [-9.662, 21.926, 15.819], [-11.162, 27.021, 16.233], [-14.041, 28.195, 16.106], [-5.548, 20.326, 18.336], [-2.662, 19.143, 18.273], [-8.443, 21.514, 18.278], [-9.61, 26.529, 18.302], [-11.322, 22.664, 18.279], [-12.572, 27.692, 18.316], [-15.477, 28.865, 18.261], [-5.034, 17.776, 18.237], [-13.079, 30.236, 18.209], [-7.907, 18.969, 18.311], [-9.002, 24.014, 18.214], [-6.062, 22.888, 18.249], [-11.936, 25.149, 18.282], [-10.232, 29.063, 18.278], [-6.459, 18.384, 20.323], [-3.544, 17.218, 20.323], [-4.665, 22.268, 20.323], [-10.496, 24.598, 20.323], [-7.58, 23.433, 20.323], [-13.411, 25.763, 20.323], [-11.617, 29.647, 20.323], [-4.105, 19.743, 20.323], [-5.899, 15.859, 20.323], [-7.02, 20.908, 20.323], [-8.141, 25.958, 20.323], [-9.935, 22.074, 20.323], [-11.056, 27.123, 20.323], [-13.971, 28.288, 20.323], [-5.562, 20.326, 22.428], [-2.647, 19.16, 22.428], [-8.478, 21.491, 22.428], [-9.599, 26.54, 22.428], [-11.393, 22.656, 22.428], [-12.514, 27.705, 22.428], [-15.429, 28.871, 22.428], [-5.002, 17.801, 22.428], [-13.074, 30.23, 22.428], [-7.917, 18.966, 22.428], [-9.038, 24.016, 22.428], [-6.123, 22.85, 22.428], [-11.953, 25.181, 22.428], [-10.159, 29.065, 22.428]]}, "structure_relaxed_by_DFT": {"cell_angstrom": [[4.709, 2.719, 0.0], [-10.988, 13.594, 0.0], [0.0, 0.0, 27.928]], "elements": ["B", "B", "B", "B", "B", "B", "B", "B", "B", "B", "B", "B", "B", "B", "B", "B", "B", "B", "B", "B", "B", "B", "Sc", "Sc", "Sc", "Sc", "Sc", "Sc", "Sc", "Sc", "Sc", "Sc", "Sc", "B", "B", "B", "B", "B", "B", "B", "B", "B", "B", "B", "B", "B", "B", "B", "B", "B", "B", "B", "B", "B", "B", "Sc", "Sc", "Sc", "Sc", "Sc", "Sc", "Sc", "Sc", "Sc", "Sc", "Sc", "B", "B", "B", "B", "B", "B", "B", "B", "B", "B", "B", "B", "B", "B", "B", "B", "B", "B", "B", "B", "B", "B", "Sc", "Sc", "Sc", "Sc", "Sc", "Sc", "Sc", "Sc", "Sc", "Sc", "Sc", "Al", "Al", "Al", "Al", "Al", "Al", "Al", "Ru", "Ru", "Ru", "Ru", "Ru", "Ru", "Ru", "Al", "Al", "Al", "Al", "Al", "Al", "Al", "Ru", "Ru", "Ru", "Ru", "Ru", "Ru", "Ru", "Al", "Al", "Al", "Al", "Al", "Al", "Al", "Ru", "Ru", "Ru", "Ru", "Ru", "Ru", "Ru", "Al", "Al", "Al", "Al", "Al", "Al", "Al", "Ru", "Ru", "Ru", "Ru", "Ru", "Ru", "Ru"], "positions_angstrom": [[-7.808, 11.782, 14.022], [-6.253, 9.085, 14.323], [-4.682, 11.802, 14.223], [-4.766, 6.38, 14.195], [-3.121, 9.074, 14.239], [1.471, 6.403, 14.18], [-1.628, 6.336, 14.28], [3.256, 3.597, 14.279], [0.074, 3.497, 14.423], [-6.227, 14.461, 14.204], [1.617, 0.838, 14.225], [-6.283, 12.666, 14.249], [-4.676, 9.983, 14.181], [-7.834, 10.043, 14.246], [-3.184, 7.27, 14.189], [-1.58, 9.991, 14.077], [-1.728, 4.561, 14.293], [-0.062, 7.298, 14.228], [0.088, 1.732, 14.179], [1.54, 4.623, 14.361], [-9.358, 12.644, 14.2], [3.185, 1.807, 14.298], [-7.837, 13.61, 12.498], [-6.246, 10.879, 12.498], [-4.71, 13.579, 12.506], [-4.699, 8.174, 12.51], [-3.145, 10.896, 12.522], [-3.16, 5.438, 12.535], [-1.581, 8.154, 12.503], [-1.567, 2.714, 12.54], [-0.028, 5.404, 12.573], [4.727, 2.706, 12.538], [1.59, 2.746, 12.578], [-7.842, 11.784, 10.745], [-6.278, 9.063, 10.743], [-4.702, 11.785, 10.74], [-4.712, 6.34, 10.745], [-3.14, 9.064, 10.743], [1.562, 6.338, 10.78], [-1.572, 6.338, 10.753], [3.143, 3.625, 10.773], [0.002, 3.622, 10.778], [-6.275, 14.507, 10.744], [1.574, 0.913, 10.759], [-6.274, 12.692, 10.74], [-4.705, 9.97, 10.743], [-7.842, 9.973, 10.741], [-3.14, 7.246, 10.745], [-1.571, 9.971, 10.749], [-1.574, 4.529, 10.774], [-0.005, 7.243, 10.76], [0.006, 1.815, 10.781], [1.567, 4.532, 10.776], [-9.414, 12.694, 10.742], [3.141, 1.82, 10.751], [-7.849, 13.594, 9.002], [-6.279, 10.875, 9.002], [-4.709, 13.594, 9.002], [-4.709, 8.156, 9.002], [-3.139, 10.875, 9.002], [-3.139, 5.438, 9.002], [-1.57, 8.156, 9.002], [-1.57, 2.719, 9.002], [0.0, 5.438, 9.002], [0.0, 0.0, 9.002], [1.57, 2.719, 9.002], [-7.848, 11.782, 7.219], [-6.278, 9.063, 7.219], [-4.709, 11.782, 7.219], [-4.709, 6.344, 7.219], [-3.139, 9.063, 7.219], [1.57, 6.344, 7.219], [-1.569, 6.344, 7.219], [3.14, 3.625, 7.219], [0.0, 3.625, 7.219], [-6.278, 14.501, 7.219], [1.57, 0.907, 7.219], [-6.279, 12.688, 7.218], [-4.71, 9.969, 7.218], [-7.849, 9.969, 7.218], [-3.14, 7.25, 7.218], [-1.57, 9.969, 7.218], [-1.57, 4.531, 7.218], [-0.001, 7.25, 7.218], [-0.001, 1.812, 7.218], [1.569, 4.531, 7.218], [-9.419, 12.688, 7.218], [3.139, 1.812, 7.218], [-7.849, 13.594, 5.5], [-6.279, 10.875, 5.5], [-4.709, 13.594, 5.5], [-4.709, 8.156, 5.5], [-3.139, 10.875, 5.5], [-3.139, 5.437, 5.5], [-1.57, 8.156, 5.5], [-1.57, 2.718, 5.5], [0.0, 5.437, 5.5], [-6.279, 16.313, 5.5], [1.57, 2.718, 5.5], [-6.578, 18.482, 16.313], [-3.603, 17.111, 16.261], [-4.554, 22.18, 16.308], [-10.396, 24.563, 16.143], [-7.466, 23.566, 16.259], [-13.623, 25.687, 16.313], [-11.644, 29.65, 16.16], [-4.22, 19.669, 16.021], [-6.083, 16.083, 15.77], [-6.901, 20.976, 16.083], [-8.094, 26.068, 16.104], [-9.646, 21.889, 15.753], [-11.239, 27.02, 16.173], [-13.982, 28.174, 16.058], [-5.56, 20.317, 18.246], [-2.684, 19.135, 18.195], [-8.45, 21.511, 18.196], [-9.653, 26.515, 18.215], [-11.336, 22.652, 18.194], [-12.6, 27.678, 18.256], [-15.487, 28.865, 18.173], [-5.052, 17.773, 18.172], [-13.098, 30.225, 18.138], [-7.926, 18.961, 18.244], [-9.023, 24.008, 18.138], [-6.074, 22.875, 18.174], [-11.962, 25.131, 18.184], [-10.259, 29.058, 18.2], [-6.477, 18.377, 20.234], [-3.562, 17.212, 20.234], [-4.683, 22.261, 20.234], [-10.514, 24.591, 20.234], [-7.599, 23.426, 20.234], [-13.429, 25.757, 20.234], [-11.635, 29.641, 20.234], [-4.123, 19.736, 20.234], [-5.917, 15.852, 20.234], [-7.038, 20.902, 20.234], [-8.159, 25.951, 20.234], [-9.953, 22.067, 20.234], [-11.074, 27.116, 20.234], [-13.99, 28.281, 20.234], [-5.58, 20.319, 22.34], [-2.665, 19.154, 22.34], [-8.496, 21.484, 22.34], [-9.617, 26.533, 22.34], [-11.411, 22.649, 22.34], [-12.532, 27.699, 22.34], [-15.447, 28.864, 22.34], [-5.02, 17.794, 22.34], [-13.092, 30.223, 22.34], [-7.935, 18.96, 22.34], [-9.056, 24.009, 22.34], [-6.141, 22.844, 22.34], [-11.971, 25.174, 22.34], [-10.177, 29.058, 22.34]]}, "notes_on_the_results": {"warnings": ["The ceramic's top, from which the height is taken, is at its highest B, and 0.27 Å above the bare face's. Of the atoms in its outer 1 Å, 7 of 22 B have risen by 0.12 to 0.27 Å and 1 of 22 B has sunk by 0.13 Å. The rest have kept their heights within 0.1 Å."]}, "run_times": ["search of a film's placings with PET-MAD (155 atoms): 90 s on 16 vCPUs (AMD EPYC).", "r²SCAN+rVV10 relaxation of a slab, 5 runs (56 to 155 atoms): 44 to 419 s each on 16 vCPUs (AMD EPYC, Intel Xeon)."]}